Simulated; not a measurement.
{"formula": "RbLiSO4", "space_group": "P2_1/c", "property": "effective masses", "method": {"name": "r²SCAN without spin–orbit coupling or phonons, as the bare bands' conductivity masses, averaged over each edge's carriers at 300 K", "program": "The DFT code and BoltzTraP2 26.3.1", "known_error": "We have no test on bands as narrow as its holes', whose masses depend strongly on the functional, and whose real carriers often hop as small polarons, while in our tests the electrons' masses of 12 semiconductors were 8% off HSE06's."}, "notes": ["A carrier's mass is the harmonic mean over directions.", "The distance to the next band is the least at one k-point, among the states within 0.1 eV of the edge.", "A density-of-states mass gives the effective density of states at 300 K, and can lie under the conductivity mass where a band isn't parabolic.", "Values are capped at 50 mₑ. A heavier mass is only rough, and the interpolation's noise can make it far too light.", "Coordinates of k are in the reciprocal axes of the conventional cell.", "The remaining notes are on the crystal's structure and ground state.", "The gap in r²SCAN is typically 20 to 30% too narrow, by our tests."], "values": {"electron_mass_mₑ": 0.59, "electron_masses_by_direction_mₑ": {"along b": 0.57, "along a": 0.57, "along c": 0.62}, "electron_density_of_states_mass_mₑ": 0.58, "effective_density_of_conduction_states_at_300_K_per_cm3": 1.1e+19, "conduction_bottom_at": "Γ", "distance_to_the_next_conduction_band_eV": 0.26, "hole_mass_mₑ": 44, "hole_masses_by_direction_mₑ": {"at 16° from c": 22, "along b": "over 50", "at 16° from the normal to the bc plane": "over 50"}, "hole_density_of_states_mass_mₑ": 23, "effective_density_of_valence_states_at_300_K_per_cm3": 2.8e+21, "valence_top_at": "near k = (0.43, 0.3, −0.09)", "distance_to_the_next_valence_band_eV": 0.0}, "structure": {"cell": {"a": 9.087, "b": 5.285, "c": 17.506, "beta": 90.08}, "sites": [["Rb", "4e", 0.2303, 0.248, 0.2514], ["Rb", "4e", 0.2694, 0.2383, 0.0013], ["Li", "4e", 0.0867, 0.7439, 0.9085], ["Li", "4e", 0.413, 0.746, 0.6586], ["S", "4e", 0.0799, 0.7456, 0.6015], ["S", "4e", 0.4197, 0.7443, 0.8515], ["O", "4e", 0.044, 0.0816, 0.8741], ["O", "4e", 0.0568, 0.0049, 0.6317], ["O", "4e", 0.0869, 0.7463, 0.0173], ["O", "4e", 0.2192, 0.64, 0.6315], ["O", "4e", 0.2818, 0.6391, 0.8832], ["O", "4e", 0.4098, 0.7484, 0.7674], ["O", "4e", 0.4429, 0.0055, 0.8803], ["O", "4e", 0.4548, 0.0832, 0.6243]], "relaxed_in": "r²SCAN", "starting_structure": "a calculated one from the Materials Project"}, "ground_state": {"method": "r²SCAN", "program": "dft", "energy_above_hull_meV_per_atom": 0, "magnetic_order": "none"}, "notes_on_the_results": {"notes": ["Holes, whose edge lies at a point near k = (0.43, 0.3, −0.09): 22.1 mₑ at 16° from c, 88 along b and 89 at 16° from the normal to the bc plane, with a harmonic mean of 44.3. Their density-of-states mass, with all bands and valleys, is 23.3 mₑ. At the edge's own wavevector, the next band lies 0.05 eV lower. Among the states within 0.1 eV of the edge, that vertical distance falls to zero.", "The interpolation failed our checks on a uniform k-mesh of 72 points, so these masses are from one of 180, with any finer points near the band edges."]}, "run_times": {"this_property": ["r²SCAN single point with band energies, 14 runs (56 atoms, 12 k-points): from 9 s (bands at 1 k-point) to 2.7 min (bands at 534 k-points) on 16 vCPUs, summing to 16 min.", "BoltzTraP2, band interpolation and Boltzmann transport (56 atoms, 26 bands, 397 irreducible k-points): 17 s on 4 vCPUs (AMD EPYC).", "BoltzTraP2, band interpolation and Boltzmann transport (56 atoms, 26 bands, 1,215 irreducible k-points): 42 s on 32 vCPUs (Intel Xeon).", "Together these used 4.6 vCPU-hours."]}}